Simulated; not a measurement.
{"formula": "C25H24AgN8O3P", "space_group": "P1", "property": "band gap", "method": {"name": "HSE06, without phonons or spin–orbit coupling, but for the values that name the coupling", "program": "dft"}, "notes": ["The nitrate ion also absorbs light near 4.1 eV, by an excitation within the ion, which a band gap leaves out (in water at 303 nm: Holliman et al., 2017, Sci. Rep. 7, 11105).", "Coordinates of k are in the reciprocal axes of the conventional cell."], "structure": {"cell": {"a": 8.112, "b": 8.931, "c": 10.357, "alpha": 75.56, "beta": 67.96, "gamma": 66.97}, "sites": [["Ag", "1a", -0.0044, -0.0025, -0.0022], ["C", "1a", 0.0219, 0.7879, 0.4612], ["C", "1a", 0.036, 0.1905, 0.3606], ["C", "1a", 0.0507, 0.3324, 0.3808], ["C", "1a", 0.0782, 0.8417, 0.3175], ["C", "1a", 0.1398, 0.6488, 0.5181], ["C", "1a", 0.1786, 0.634, 0.8676], ["C", "1a", 0.255, 0.755, 0.2325], ["C", "1a", 0.315, 0.5624, 0.4326], ["C", "1a", 0.3586, 0.1437, 0.9766], ["C", "1a", 0.3474, 0.0055, 0.5491], ["C", "1a", 0.3727, 0.616, 0.2898], ["C", "1a", 0.3788, 0.7528, 0.8142], ["C", "1a", 0.4369, 0.2122, 0.0425], ["C", "1a", 0.4312, 0.1058, 0.5654], ["C", "1a", 0.4337, 0.9146, 0.4358], ["C", "1a", 0.6026, 0.1138, 0.4691], ["C", "1a", 0.6038, 0.9236, 0.3385], ["C", "1a", 0.6471, 0.5532, 0.6591], ["C", "1a", 0.6902, 0.0222, 0.3558], ["C", "1a", 0.8073, 0.1316, 0.7449], ["C", "1a", 0.8446, 0.3296, 0.7954], ["C", "1a", 0.8813, 0.3457, 0.1874], ["C", "1a", 0.8919, 0.4882, 0.2098], ["C", "1a", 0.952, 0.1959, 0.2636], ["C", "1a", 0.9779, 0.4814, 0.3061], ["P", "1a", 0.923, 0.0158, 0.2355], ["O", "1a", 0.6763, 0.6232, 0.9706], ["O", "1a", 0.7288, 0.837, 0.9886], ["O", "1a", 0.7701, 0.7816, 0.7832], ["N", "1a", 0.2007, 0.7691, 0.8874], ["N", "1a", 0.2951, 0.0879, 0.9252], ["N", "1a", 0.3304, 0.5373, 0.7855], ["N", "1a", 0.4573, 0.6154, 0.7526], ["N", "1a", 0.724, 0.7479, 0.9149], ["N", "1a", 0.7149, 0.2609, 0.6752], ["N", "1a", 0.7401, 0.3864, 0.7081], ["N", "1a", 0.8899, 0.1681, 0.8207], ["H", "1a", 0.0495, 0.606, 0.9161], ["H", "1a", 0.0902, 0.0753, 0.4205], ["H", "1a", 0.0944, 0.6094, 0.6296], ["H", "1a", 0.1194, 0.3262, 0.4548], ["H", "1a", 0.2139, 0.9989, 0.6244], ["H", "1a", 0.3006, 0.7944, 0.1208], ["H", "1a", 0.3373, 0.2456, 0.1449], ["H", "1a", 0.3659, 0.1755, 0.6543], ["H", "1a", 0.4061, 0.4538, 0.4776], ["H", "1a", 0.3677, 0.8376, 0.4222], ["H", "1a", 0.4642, 0.3215, 0.9767], ["H", "1a", 0.4524, 0.8354, 0.8027], ["H", "1a", 0.5089, 0.5515, 0.2216], ["H", "1a", 0.5683, 0.1211, 0.0559], ["H", "1a", 0.6432, 0.5548, 0.5547], ["H", "1a", 0.6685, 0.1896, 0.4848], ["H", "1a", 0.6683, 0.8552, 0.2485], ["H", "1a", 0.7232, 0.631, 0.6578], ["H", "1a", 0.8167, 0.3514, 0.1106], ["H", "1a", 0.8133, 0.0083, 0.7447], ["H", "1a", 0.8329, 0.604, 0.1518], ["H", "1a", 0.877, 0.4086, 0.8391], ["H", "1a", 0.8853, 0.853, 0.5291], ["H", "1a", 0.9891, 0.5919, 0.3221]], "relaxed_in": "r²SCAN+rVV10", "starting_structure": "a measured one from the Crystallography Open Database"}, "values": {"band_gap_eV": 4.49, "gap_type": "indirect", "valence_top_at": "zone-boundary point k = (0.5, 0, 0.5)", "conduction_bottom_at": "zone-boundary point k = (0, 0, 0.5)", "least_direct_gap_eV": 4.52, "least_direct_gap_at": "zone-boundary point k = (0.5, 0.5, 0.5)", "band_gap_with_spin_orbit_eV": 4.48}, "ground_state": {"method": "r²SCAN+rVV10", "program": "dft", "energy_above_hull_meV_per_atom": 346, "band_gap_eV": 3.59, "magnetic_order": "none"}, "notes_on_the_results": {"notes": ["The gap with spin–orbit coupling is HSE06's, less the 0.01 eV that the coupling takes from the gap in r²SCAN on this structure.", "The remaining notes are on the crystal's structure and ground state.", "Its volume ends 5% smaller than in the measured structure from which it began. The calculation leaves out thermal and zero-point expansion."], "on_the_method": {"known_error": "In our tests on crystals other than halides to which it gave 4 to 6 eV, HSE06 missed 14 measured band gaps by 0.4 eV on average, nearly always too narrow, and 28 edges of absorption by as much, either way."}}, "run_times": {"this_property": ["HSE06 single point with band energies (62 atoms, 12 k-points, bands at 8 k-points): 83 s on 32 vCPUs (AMD EPYC).", "r²SCAN single point, 2 runs (62 atoms): 19 s (18 k-points) and 50 s (80 k-points) on 16 vCPUs (AMD EPYC).", "r²SCAN single point with band energies, 2 runs (62 atoms, 18 k-points): 49 s (bands at 61 k-points) and 56 s (bands at 69 k-points) on 16 vCPUs (AMD EPYC).", "r²SCAN+SOC single point with band energies (62 atoms, 18 k-points, with a search for the band edges over many further k-points): 3.0 min on 16 vCPUs (AMD EPYC).", "Together these used 2.3 vCPU-hours.", "Of these, the runs added for a study of the band edges with spin–orbit coupling (methods run: r²SCAN, r²SCAN+SOC) used 95 vCPU-minutes.", "A calculation may also rest on runs that weren't added for it."]}}